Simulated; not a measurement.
{"formula": "Nb4SnB3", "space_group": "P6_3/mmc", "property": "Bader charges", "method": {"name": "r²SCAN, with Bader's analysis of the density", "program": "our DFT code", "known_error": "In our tests on over 100 crystals, our DFT code's and VASP's mean charges of an element differed by 0.01 e in the median, and by about 0.3 e at most, in perchlorates, where our DFT code's match a calculation with all the electrons."}, "notes": ["Sites are numbered by element in the order of the structure's list, and are given only where an element's atoms differ by 0.05 e or more.", "A Bader charge is not an oxidation state: in a salt it's usually smaller, and in an alloy it also counts how the atoms share the space.", "Our own script averages the atoms' charges, and gives any maximum of the density on a bond between two like atoms of a non-metal or metalloid to those atoms.", "Electrons between the atoms, as in an electride, count as an atom's unless the density has a maximum there.", "The values leave out spin–orbit coupling."], "values": {"mean_charges_e": {"Nb": 1.27, "Sn": -0.6, "B": -1.5}, "charges_of_unlike_sites_e": {"Nb1": 1.11, "Nb2": 1.43}, "mean_basin_volumes_Å3": {"Nb": 13.4, "Sn": 24.0, "B": 12.3}}, "structure": {"cell": {"a": 3.285, "c": 24.518}, "sites": [["Nb", "4e", 0, 0, 0.1571], ["Nb", "4f", "1/3", "2/3", 0.0526], ["Sn", "2c", "1/3", "2/3", 0.25], ["B", "2a", 0, 0, 0], ["B", "4f", "1/3", "2/3", 0.6085]], "relaxed_in": "r²SCAN", "starting_structure": "a calculated one from the Open Quantum Materials Database"}, "ground_state": {"method": "r²SCAN", "program": "our DFT code", "energy_above_hull_meV_per_atom": 91, "magnetic_order": "none"}, "run_times": {"this_property": ["Our DFT code, r²SCAN single point with Bader charges (16 atoms, 450 k-points): 78 s on 4 vCPUs (Intel Xeon)."]}}